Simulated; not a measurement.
{"formula": "Cu2CdGeTeSe3", "space_group": "Cm", "property": "band gap under pressure", "method": {"name": "r²SCAN+rVV10, from cells of slightly less and more volume with the shape and atoms relaxed, at 0 K", "program": "dft", "known_error": "In our tests of r²SCAN on nine mostly stiff crystals without moments, the gap's dE/d ln V was on average 1.0 eV from the measured one and its dE/dP 7 meV per GPa, though a soft crystal's error per GPa can be many times that."}, "notes": ["The remaining notes are on the crystal's structure and ground state.", "The ground state's two gaps alone don't show whether spin–orbit coupling has inverted the bands.", "r²SCAN+rVV10 puts Cu's and Ag's filled d levels too high, so such a compound's gap is typically 0.6 to 1.1 eV too narrow, and can close."], "caution": "Some of these results are doubtful; see the notes after them.", "values": {"gap_slope_with_pressure_meV_per_GPa": 50.7, "gap_slope_with_log_volume_eV": -3.21, "least_direct_gap_slope_with_log_volume_eV": -3.21, "hydrostatic_bulk_modulus_GPa": 63.3}, "structure": {"cell": {"a": 8.29, "b": 8.259, "c": 6.937, "beta": 125.91}, "sites": [["Cu", "4b", 0, 0.2365, 0], ["Cd", "2a", 0.4921, 0, 0.4749], ["Ge", "2a", 0.978, 0, 0.4824], ["Te", "2a", 0.3632, 0, 0.7678], ["Se", "2a", 0.8868, 0, 0.7536], ["Se", "4b", 0.3545, 0.2704, 0.2157]], "relaxed_in": "r²SCAN+rVV10", "starting_structure": "a calculated one from the Open Quantum Materials Database"}, "ground_state": {"method": "r²SCAN+rVV10", "program": "dft", "energy_above_hull_meV_per_atom": 17, "band_gap_eV": 0.14, "band_gap_with_spin_orbit_eV": 0.07, "magnetic_order": "none"}, "notes_on_the_results": {"notes": ["With 1% less and more volume (steps of 0.01 in ln V), and the shape and atoms relaxed, the pressure changes by +0.65 and −0.62 GPa, which is a bulk modulus of 63.3 GPa. Each 1% of volume changes a by 0.31%, b by 0.31% and c by 0.36%, and the angles too.", "The r²SCAN+rVV10 gap changes by +33 meV when squeezed and by −32 meV when stretched, so dE/d ln V is −3.21 eV and dE/dP is 50.7 meV per GPa.", "The gap stays direct, so the least direct gap has nearly the same slope.", "Spin–orbit coupling may invert the bands, and these values, which leave it out, could then be far off."]}, "run_times": {"this_property": ["r²SCAN+rVV10 relaxation in a fixed cell, 7 runs (8 atoms, 200 k-points): from 12 s (1 step) to 40 s (4 steps) on 16 vCPUs (AMD EPYC), summing to 2.9 min.", "r²SCAN+rVV10 single point with band energies, 3 runs (8 atoms, 128 k-points, bands at 172 k-points): 16 to 18 s each on 16 vCPUs (AMD EPYC), summing to 51 s.", "Together these used 59 vCPU-minutes."]}}